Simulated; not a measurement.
{"formula": "La4Bi2S9", "space_group": "Pnma", "property": "point defect", "of": {"defect": "Bi on La's site", "site": ["La", "4c", 0.3206, 0.25, 0.2674]}, "method": {"name": "HSE06 supercell at one k-point, with the atoms held where r²SCAN+rVV10 left them after a search in PBEsol, and corrected for its size", "program": "VASP 6.6.1, with our DFT code for the band gap and the permittivities, and pydefect 0.10.1 for the correction"}, "notes": ["Charges from +2 to 0 were calculated, in a supercell of 180 atoms whose images lie 12.1 Å apart. There, at one mean-value k-point, away from Γ, VASP relaxed twelve defect structures with PBEsol, and then, with r²SCAN+rVV10, the best at each charge that the defect held. A relaxation stops, often at its first step in the second functional, once it is predicted to gain under 4 meV more in the first or 8 meV in the second, and that gain is counted. One that runs out of steps may have up to 50 meV left. The size correction (after Kumagai and Oba) uses a static permittivity of 23 to 30 by axis. Of three sites it is on the one that is lowest at a charge of +2, by 0.04 and 0.25 eV in PBEsol. Its other charges were started only there, and on another site its levels may differ. Of the four sites that La has, only three were calculated.", "Only the nearest neighbours are listed, so longer bonds may be left out."], "caution": "Some of these results are doubtful; see the notes after them.", "values": {"host_band_gap_eV": 1.71, "stable_charges": [0], "further_charges_may_be_stable": true, "transition_levels": []}, "structure": {"cell": {"a": 28.467, "b": 4.025, "c": 12.907}, "sites": [["La", "4c", 0.0509, 0.25, 0.2444], ["La", "4c", 0.1866, 0.25, 0.1124], ["La", "4c", 0.3075, 0.25, 0.9319], ["La", "4c", 0.3206, 0.25, 0.2674], ["Bi", "4c", 0.0606, 0.25, 0.5742], ["Bi", "4c", 0.4344, 0.25, 0.4445], ["S", "4c", 0.1341, 0.25, 0.9013], ["S", "4c", 0.1453, 0.25, 0.322], ["S", "4c", 0.1574, 0.25, 0.598], ["S", "4c", 0.2558, 0.25, 0.7358], ["S", "4c", 0.2687, 0.25, 0.469], ["S", "4c", 0.3881, 0.25, 0.6286], ["S", "4c", 0.4396, 0.25, 0.2115], ["S", "4c", 0.4602, 0.25, 0.9049], ["S", "4c", 0.4987, 0.25, 0.6119]], "relaxed_in": "r²SCAN+rVV10", "starting_structure": "a calculated one from the Materials Project"}, "ground_state": {"method": "r²SCAN+rVV10", "program": "our DFT code", "energy_above_hull_meV_per_atom": 13, "magnetic_order": "none"}, "notes_on_the_results": {"notes": ["VASP then ran HSE06 on one of the defect's structures and on the perfect cell, with the atoms held. Those are the states that were stable in r²SCAN or might become so, and the hybrid hasn't tested any other charge. The valence-band top is the perfect cell's highest level, moved by r²SCAN's step from its k-point to the true top, and the gap of 1.7 eV is HSE06's by our DFT code. These values leave out spin–orbit coupling, which narrows the ground state's gap by 0.03 eV.", "The defect is neutral at every Fermi level, with no level found in the gap. No positive state was found to be stable in the gap. No negative state was found to be stable in the gap.", "Counting from the valence-band top, the study from r²SCAN+rVV10's energies, in the same gap, has no level in the gap.", "At a charge of 0, it has 5 S at 2.64 to 2.91 Å, where La had 8 S at 2.95 to 3.46 Å (of which 3 S are now 3.39 to 3.98 Å away), and lies 0.4 Å off the site.", "Much of the conduction-band bottom lies on La, whose 4f levels r²SCAN+rVV10 misplaces, so the defect's levels are less sure than usual. No run was made at a negative charge, since the search stops where PBEsol shows no level of the defect's own for more electrons, so such a state isn't ruled out.", "The remaining notes are on the crystal's structure and ground state.", "Spin–orbit coupling narrows the gap in r²SCAN+rVV10 little, if at all. In our tests on such compounds of Pb, Bi or Po, that gap was typically 20 to 30% narrower than HSE06's, which may itself be too wide."], "on_the_method": {"known_error": "This sort of defect wasn't checked systematically, but donors' levels deeper than 0.1 eV were 0.3 eV from measured ones on average, and anion vacancies' 0.5 eV."}}, "run_times": {"this_property": ["Our DFT code, r²SCAN single point, 2 runs (60 atoms): 23 s (10 k-points) and 47 s (28 k-points) on 16 vCPUs (AMD EPYC).", "Our DFT code, r²SCAN single point with band energies, 2 runs (60 atoms, 10 k-points): 35 s (bands at 9 k-points) and 99 s (bands at 40 k-points) on 16 vCPUs (AMD EPYC).", "Our DFT code, HSE06 single point (60 atoms, 6 k-points): 12 min on 32 vCPUs (AMD EPYC).", "Our DFT code, r²SCAN single point with band energies (60 atoms, 21 k-points, bands at 4 k-points): 21 s on 16 vCPUs (AMD EPYC).", "Our DFT code, r²SCAN DFPT Γ-point phonons, permittivity and Born charges with their ground state (60 atoms, 16 k-points, further k-points of its own for the field's response): 15 min on 16 vCPUs (AMD EPYC).", "pydefect, finite-size charge corrections, 7 runs: 3 to 4 s each on 4 vCPUs (AMD EPYC), summing to 25 s.", "Its runs, timed or not, include those on the perfect crystal, and the semilocal search for the defect's structures."]}}